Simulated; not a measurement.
{"formula": "Tl3Pb2PuTe6", "space_group": "C2/m", "property": "magnetic ground state among collinear orders", "method": {"name": "r²SCAN+rVV10", "program": "dft", "known_error": "On compounds of Ce, Yb and the actinides in our tests, it told rightly whether a magnet has a net moment or is an antiferromagnet in 29 of 41, and gave moments to 30 of 43 that have no magnetic order."}, "notes": ["The moments are spins alone, and a site's is that within a sphere whose radius is about 0.4 of its atom's shortest bond.", "A label such as Te1 counts that element's sites, in the structure's order.", "The values with spin–orbit coupling rest on a further run, with no atom moved and the spins started along c. All the others leave it out. A small change in an actinide's spin doesn't show that the coupling matters little.", "A partly filled 5f shell has several states in r²SCAN, and a calculation can end in one that is up to 0.1 eV per atom above the lowest, with another gap and another ranking of the magnetic orders. In our tests, r²SCAN's volumes for metals with moments on plutonium ran from 6% too small to 10% too large.", "The moments on plutonium are the spins alone, without the orbital moment, which opposes the spin and is usually as large or larger. The real moments on plutonium, and their order, may be quite different, and in many such metals they vanish. With five 5f electrons plutonium's real moment is about 1 μB at most, and with six it is zero, so a larger spin here doesn't mean a larger real moment.", "DFT can miss strong correlation in the 5f bands of plutonium, so the real states at the Fermi level may be quite different.", "r²SCAN+rVV10 can give a metal moments that are too large, or that the real one lacks, and can choose the wrong order."], "caution": "Some of these results are doubtful; see the notes after them.", "values": {"magnetic_order": "antiferromagnetic", "kind_of_order_is_decided_in_this_method": true, "net_moment_μB_per_formula_unit": 0.0, "site_moments_μB": {"Pu": [4.63, -4.63], "Te1": [0.07, -0.07], "Te2": [0.08, -0.08]}, "with_spin_orbit": {"sizes_of_spin_moments_μB": {"Pu": 4.36}}, "without_it_on_the_same_k_points": {"sizes_of_spin_moments_μB": {"Pu": 4.64}}, "list_of_orders": [{"order": "the ground state's order (spins opposed in none of the Pu–Pu pairs at 7.87 Å and all at 8.12 Å)", "energy_meV_per_magnetic_atom": -13.3}, {"order": "spins opposed in half of the Pu–Pu pairs at 7.87 Å and none at 8.12 Å", "energy_meV_per_magnetic_atom": -2.6}, {"order": "parallel spins", "energy_meV_per_magnetic_atom": 0}, {"order": "spins opposed in half of the Pu–Pu pairs at 7.87 Å and all at 8.12 Å", "energy_meV_per_magnetic_atom": 0.4}, {"order": "spins opposed in all of the Pu–Pu pairs at 7.87 Å and all at 8.12 Å", "energy_meV_per_magnetic_atom": 1.1}]}, "structure": {"cell": {"a": 7.871, "b": 13.605, "c": 8.148, "beta": 108.67}, "sites": [["Tl", "2a", 0, 0, 0], ["Tl", "4g", 0, 0.3256, 0], ["Pb", "4h", 0, 0.1641, 0.5], ["Pu", "2d", 0, 0.5, 0.5], ["Te", "4i", 0.2662, 0, 0.7397], ["Te", "8j", 0.2338, 0.3414, 0.7294]], "relaxed_in": "r²SCAN+rVV10", "starting_structure": "a calculated one from the Alexandria database"}, "ground_state": {"method": "r²SCAN+rVV10", "program": "dft", "energy_above_hull_meV_per_atom": 47}, "notes_on_the_results": {"notes": ["By their coarse meshes of k-points, the list's energies can be several meV off.", "Spins are parallel out to 7.86 Å, and opposed in all of the Pu–Pu pairs at 8.15 Å and in all at 9.34 Å. The spins form alternating (001) layers, 7.7 Å apart. With its spins parallel, the net moment is 4.40 μB per formula unit, which counts the spin outside the spheres too.", "This is the lowest state found from six collinear starts. The list's distances and energies, per Pu, are from rougher runs with fewer k-points, on the structure relaxed from parallel spins. With the two compared states relaxed and with the full k-points, this state lies 9.8 meV per Pu below parallel spins. The list leaves out further states, from +1.3 up."]}}